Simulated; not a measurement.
{"material": "R-3c Ni₃C(01-12) on P6₃/mmc Cr₂AlC(0001)", "family": "joints between two conductors", "design": {"substrate": "Cr2AlC", "film": "Ni3C", "fit": 1}, "method": "One abrupt interface between two stoichiometric slabs in vacuum, at 0 K, with the film strained to the substrate. Indices are on the axes of each space group's standard setting. Each crystal was relaxed beforehand in r²SCAN+rVV10 in VASP. The learned potential PET-MAD ranked its faces and endings, and with D3 chose the arrangement, and but for magnetic metals and some other magnets set the film's thinning and inner displacements and each slab's far face, which DFT holds as they are. r²SCAN+rVV10 in our DFT code (PAW, 480 eV, dipole correction) relaxed up to 6 Å on each side of the interface, and the same atoms of each slab alone, for up to three pairs of endings. The values are those of the pair with the highest work of separation less the cost of its two cuts, which is the potential's less what the bare slabs gain in DFT.", "check_against_measurements": {"summary": "The works were compared with published values for 30 pairs. The 6 pairs of solid elements, whose values rest on estimated surface energies, were 0.27 J/m² off (root mean square), but the 24 of a metal on a carbide, nitride or boride, mostly measured as liquid drops and then raised by 28% (the median by which the solid metals' calculated surface energies exceed their liquids' measured surface tensions), were 1.3 J/m² too high on average, and their differences hardly beat predicting none (1.15 against 1.26 J/m²). The work functions of 41 faces, nearly all of elements, were 0.31 eV off, and 0.11 eV too low on average. Works between other compounds, and the distance, are unchecked. About a fifth of the library was added after this comparison: most of its magnets, ordered alloys and semimetals, every crystal of over 24 atoms, and those with Pr, Nd or a noble gas.", "properties": {"work of separation": {"bar": "missed, with an error in a change of 1.18 J/m², against a bar of 0.45 and 1.44 for predicting no change", "least_change_taken_as_resolved": "1.45 J/m²"}, "contact potential": {"bar": "missed, with an error in a change of 0.41 eV, against a bar of 0.30 and 0.82 for predicting no change", "least_change_taken_as_resolved": "0.45 eV"}}}, "warnings": ["Cr₂AlC is taken to have no magnetic order, and so has no spin here, whether or not r²SCAN would give it a moment.", "Nothing tests how far the two crystals would react in time, or whether this interface could be grown. Other faces, endings or oxygen contents can give very different values."], "substrate": {"formula": "Cr2AlC", "space_group": "P6_3/mmc", "lattice_lengths_A": [2.824, 2.824, 12.603], "face": "(0001)", "cells_in_the_ending": 1, "outer_planes_before_relaxing": "Al, Cr at 2.1 Å", "on_the_relaxed_bare_face": "each element's outermost atom lies at a depth of 0.0 Å for Al, 2.1 Å for Cr and 3.1 Å for C", "bare_work_function_eV": 4.49}, "film": {"formula": "Ni3C", "space_group": "R-3c", "lattice_lengths_A": [4.548, 4.548, 12.779], "face": "(01-12)", "cells_in_the_ending": 1, "outer_planes_before_relaxing": "Ni₂, Ni₂ at 1.1 Å, C₂ at 1.7 Å, Ni₂ at 2.3 Å", "on_the_relaxed_bare_face": "each element's outermost atom lies at a depth of 0.0 Å for Ni and 1.5 Å for C", "note": "The lattice lengths are the unstrained crystal's, and the bare levels the strained film's.", "bare_work_function_eV": 4.61}, "fit": "3 cells of Ni₃C(01-12) on 10 of Cr₂AlC(0001), with [01-1-1] along [1-100], in 69.1 Å² and 176 atoms; the film is strained by +3.5% and −2.2% in the plane and −0.3% along its normal", "values": {"work_of_separation_J_per_m2": 4.62, "shortest_distance_across_A": 2.31, "contact_potential_eV": 0.12}, "standard_errors": {"work_of_separation_J_per_m2": 0.03, "contact_potential_eV": 0.11, "shortest_distance_across_A": 0.18}, "definitions": {"work_of_separation_J_per_m2": "The energy to part the interface into two relaxed slabs, with the film still strained.", "shortest_distance_across_A": "The shortest distance between an atom of the substrate and one of the film.", "contact_potential_eV": "The film's work function less the substrate's, on the bare faces that join.", "standard_errors": "Rough allowances for tied endings, a field in a slab, charge in r²SCAN's bands or a semimetal's gap on the k-mesh. They aren't statistical, and leave out the method's own error."}, "search": ["the learned potential PET-MAD, with D3's dispersion, relaxed 64 placings of 4 pairs of endings, and has a work of separation of 4.85 J/m² for this one", "Cr₂AlC ends, before relaxing and in one cell of its face, in Al, Cr at 2.1 Å", "Ni₃C ends, before relaxing and in one cell of its face, in Ni₂, Ni₂ at 1.1 Å, C₂ at 1.7 Å, Ni₂ at 2.3 Å"], "other_endings": ["in the same DFT with Cr₂AlC ending in Cr, C at 1.1 Å, Cr at 2.1 Å, which ranks 0.01 J/m² behind: contact potential −0.10 eV and work of separation 4.64 J/m², with a bare work function of 4.72 eV for Cr₂AlC and Ni–Cr nearest across (its joined cell's furthest atom, of Ni, moved 0.34 Å)", "in the same DFT with Cr₂AlC ending in Cr, C at 1.1 Å, Cr at 2.1 Å and Ni₃C ending in Ni₂, C₂ at 0.6 Å, Ni₂ at 1.2 Å, Ni₂ at 2.3 Å, which ranks 0.09 J/m² behind: contact potential +0.22 eV and work of separation 4.56 J/m², with a bare work function of 4.72 eV for Cr₂AlC, a bare work function of 4.93 eV for Ni₃C and C–Cr nearest across (its joined cell's furthest atom, of C, moved 0.80 Å)", "another pair of endings ties with the first, in this ranking or in the potential's alone, so its values could have come first"], "bonding": "shortest distance across 2.31 Å (Ni–Al, the film's atom first); contacts within 1.17 times their covalent radii and 0.7 Å of both atoms' shortest: Ni–Al 39.1 per nm² at 2.31–2.86 Å", "structure": {"cell_A": [[0.0, 4.892, 0.0], [-14.121, 0.0, 0.0], [0.0, 0.0, 38.4]], "symbols": "Cr C Cr Al Cr C Cr Al Cr C Cr Al Cr C Cr Al Cr C Cr Al Cr C Cr Al Cr C Cr Al Cr C Cr Al Cr C Cr Al Cr C Cr Al Cr C Cr Al Cr C Cr Al Cr C Cr Al Cr C Cr Al Cr C Cr Al Cr C Cr Al Cr C Cr Al Cr C Cr Al Cr C Cr Al Cr C Cr Al Ni Ni C C Ni Ni Ni Ni Ni Ni C C Ni Ni Ni Ni Ni Ni C C Ni Ni Ni Ni Ni Ni C C Ni Ni Ni Ni Ni Ni C C Ni Ni Ni Ni Ni Ni C C Ni Ni Ni Ni Ni Ni C C Ni Ni Ni Ni Ni Ni C C Ni Ni Ni Ni Ni Ni C C Ni Ni Ni Ni Ni Ni C C Ni Ni Ni Ni Ni Ni C C Ni Ni Ni Ni Ni Ni C C Ni Ni Ni Ni", "substrate_atoms": 80, "positions_from_the_learned_potential_A": [[-11.29, 1.63, 7.13], [-11.3, 0.0, 8.14], [-9.88, 0.82, 9.24], [-11.3, 1.63, 11.34], [-9.88, 0.81, 13.44], [-11.3, 4.88, 14.52], [-11.29, 1.62, 15.57], [-9.86, 0.71, 17.74], [-12.71, 4.08, 7.13], [-12.71, 2.45, 8.14], [-11.29, 3.26, 9.24], [-12.71, 4.08, 11.34], [-11.3, 3.26, 13.45], [-12.7, 2.45, 14.52], [-12.73, 4.09, 15.61], [-11.3, 3.26, 17.5], [-8.47, 1.63, 7.13], [-8.47, 0.0, 8.14], [-7.06, 0.82, 9.24], [-8.47, 1.63, 11.34], [-7.06, 0.81, 13.44], [-8.47, 0.0, 14.51], [-8.48, 1.63, 15.61], [-7.12, 0.79, 17.55], [-9.88, 4.08, 7.13], [-9.88, 2.45, 8.14], [-8.47, 3.26, 9.24], [-9.88, 4.08, 11.34], [-8.47, 3.25, 13.44], [-9.89, 2.44, 14.51], [-9.86, 4.07, 15.59], [-8.43, 3.14, 17.88], [-5.65, 1.63, 7.13], [-5.65, 0.0, 8.14], [-4.23, 0.82, 9.24], [-5.65, 1.63, 11.34], [-4.23, 0.8, 13.44], [-5.65, 4.88, 14.51], [-5.64, 1.61, 15.58], [-4.25, 0.72, 17.9], [-7.06, 4.08, 7.13], [-7.06, 2.45, 8.14], [-5.64, 3.26, 9.24], [-7.06, 4.08, 11.34], [-5.64, 3.26, 13.44], [-7.06, 2.43, 14.52], [-7.07, 4.06, 15.57], [-5.6, 3.26, 17.56], [-2.82, 1.63, 7.13], [-2.82, 0.0, 8.14], [-1.41, 0.82, 9.24], [-2.82, 1.63, 11.34], [-1.41, 0.82, 13.45], [-2.82, 4.89, 14.52], [-2.84, 1.63, 15.59], [-1.4, 0.82, 17.51], [-4.23, 4.08, 7.13], [-4.23, 2.45, 8.14], [-2.82, 3.26, 9.24], [-4.24, 4.08, 11.34], [-2.82, 3.26, 13.45], [-4.24, 2.45, 14.51], [-4.22, 4.08, 15.61], [-2.86, 3.19, 17.69], [-14.12, 1.63, 7.13], [-14.12, 0.0, 8.14], [-12.71, 0.82, 9.24], [0.0, 1.63, 11.34], [-12.71, 0.81, 13.45], [-0.0, 0.01, 14.52], [-14.1, 1.65, 15.61], [-12.65, 0.85, 17.77], [-1.41, 4.08, 7.13], [-1.41, 2.45, 8.14], [-14.12, 3.26, 9.24], [-1.41, 4.08, 11.34], [-14.12, 3.26, 13.45], [-1.41, 2.44, 14.52], [-1.4, 4.07, 15.57], [-0.07, 3.29, 17.81], [-9.19, 1.99, 31.26], [-8.36, 4.43, 31.27], [-7.57, 1.16, 30.97], [-5.27, 3.61, 30.97], [-6.05, 0.29, 30.42], [-6.8, 2.73, 30.42], [-9.18, 3.39, 29.22], [-8.36, 0.95, 29.22], [-6.83, 3.99, 28.16], [-6.01, 1.55, 28.16], [-5.25, 3.14, 27.57], [-7.59, 0.7, 27.58], [-8.38, 2.29, 27.0], [-9.17, 4.74, 27.0], [-6.8, 0.46, 25.92], [-6.04, 2.91, 25.92], [-9.17, 1.1, 24.82], [-8.38, 3.55, 24.82], [-7.6, 0.25, 24.24], [-5.24, 2.69, 24.24], [-6.03, 4.28, 23.68], [-6.82, 1.84, 23.69], [-9.12, 2.49, 22.57], [-8.41, 0.05, 22.56], [-6.82, 3.1, 21.52], [-6.02, 0.66, 21.51], [-5.22, 2.29, 20.93], [-7.62, 4.73, 20.92], [-8.46, 1.34, 20.03], [-9.13, 3.79, 20.22], [-6.8, 4.3, 19.33], [-5.99, 1.86, 19.32], [-13.9, 1.99, 31.26], [-13.07, 4.43, 31.27], [-12.28, 1.16, 30.97], [-9.98, 3.61, 30.97], [-10.75, 0.29, 30.42], [-11.5, 2.73, 30.42], [-13.89, 3.39, 29.22], [-13.07, 0.95, 29.22], [-11.54, 3.99, 28.16], [-10.72, 1.55, 28.16], [-9.96, 3.14, 27.57], [-12.29, 0.7, 27.58], [-13.08, 2.29, 27.0], [-13.88, 4.74, 27.0], [-11.51, 0.46, 25.92], [-10.75, 2.91, 25.92], [-13.88, 1.1, 24.82], [-13.08, 3.55, 24.82], [-12.31, 0.25, 24.26], [-9.94, 2.69, 24.24], [-10.72, 4.29, 23.71], [-11.52, 1.84, 23.7], [-13.82, 2.48, 22.6], [-13.14, 0.03, 22.6], [-11.5, 3.12, 21.56], [-10.7, 0.67, 21.57], [-9.92, 2.24, 20.92], [-12.31, 4.71, 20.99], [-13.18, 1.31, 20.25], [-13.79, 3.76, 20.27], [-11.39, 4.51, 19.41], [-10.92, 2.01, 19.39], [-4.48, 1.99, 31.26], [-3.66, 4.43, 31.27], [-2.87, 1.16, 30.97], [-0.56, 3.61, 30.97], [-1.34, 0.29, 30.42], [-2.09, 2.73, 30.42], [-4.48, 3.39, 29.22], [-3.66, 0.95, 29.22], [-2.12, 3.99, 28.16], [-1.3, 1.55, 28.16], [-0.54, 3.14, 27.57], [-2.88, 0.7, 27.58], [-3.67, 2.29, 27.0], [-4.46, 4.74, 27.0], [-2.09, 0.46, 25.92], [-1.33, 2.91, 25.92], [-4.47, 1.1, 24.82], [-3.67, 3.55, 24.82], [-2.9, 0.25, 24.25], [-0.53, 2.69, 24.25], [-1.32, 4.29, 23.7], [-2.12, 1.84, 23.71], [-4.43, 2.49, 22.57], [-3.72, 0.03, 22.58], [-2.13, 3.12, 21.57], [-1.32, 0.67, 21.56], [-0.53, 2.26, 20.99], [-2.9, 4.68, 20.94], [-3.7, 1.34, 20.27], [-4.36, 3.78, 20.04], [-1.91, 4.48, 19.39], [-1.46, 2.08, 19.41]], "relaxed_positions_A": [[-11.29, 1.63, 7.13], [-11.3, 0.0, 8.14], [-9.88, 0.82, 9.24], [-11.3, 1.63, 11.34], [-9.88, 0.81, 13.41], [-11.3, 4.88, 14.49], [-11.3, 1.62, 15.53], [-9.87, 0.7, 17.67], [-12.71, 4.08, 7.13], [-12.71, 2.45, 8.14], [-11.29, 3.26, 9.24], [-12.71, 4.08, 11.34], [-11.3, 3.26, 13.42], [-12.7, 2.45, 14.49], [-12.73, 4.08, 15.56], [-11.3, 3.25, 17.46], [-8.47, 1.63, 7.13], [-8.47, 0.0, 8.14], [-7.06, 0.82, 9.24], [-8.47, 1.63, 11.34], [-7.06, 0.81, 13.41], [-8.47, 0.0, 14.48], [-8.48, 1.63, 15.56], [-7.12, 0.8, 17.51], [-9.88, 4.08, 7.13], [-9.88, 2.45, 8.14], [-8.47, 3.26, 9.24], [-9.88, 4.08, 11.34], [-8.47, 3.25, 13.41], [-9.89, 2.44, 14.48], [-9.86, 4.07, 15.55], [-8.48, 3.14, 17.81], [-5.65, 1.63, 7.13], [-5.65, 0.0, 8.14], [-4.23, 0.82, 9.24], [-5.65, 1.63, 11.34], [-4.24, 0.81, 13.42], [-5.65, 4.88, 14.49], [-5.65, 1.62, 15.54], [-4.21, 0.72, 17.84], [-7.06, 4.08, 7.13], [-7.06, 2.45, 8.14], [-5.64, 3.26, 9.24], [-7.06, 4.08, 11.34], [-5.65, 3.25, 13.42], [-7.06, 2.43, 14.49], [-7.06, 4.06, 15.53], [-5.61, 3.27, 17.53], [-2.82, 1.63, 7.13], [-2.82, 0.0, 8.14], [-1.41, 0.82, 9.24], [-2.82, 1.63, 11.34], [-1.41, 0.82, 13.42], [-2.82, 4.89, 14.49], [-2.84, 1.63, 15.55], [-1.4, 0.81, 17.47], [-4.23, 4.08, 7.13], [-4.23, 2.45, 8.14], [-2.82, 3.26, 9.24], [-4.24, 4.08, 11.34], [-2.83, 3.26, 13.42], [-4.24, 2.45, 14.48], [-4.23, 4.08, 15.57], [-2.85, 3.18, 17.63], [-14.12, 1.63, 7.13], [-14.12, 0.0, 8.14], [-12.71, 0.82, 9.24], [0.0, 1.63, 11.34], [-12.71, 0.81, 13.42], [-0.0, 0.01, 14.49], [-14.1, 1.64, 15.57], [-12.64, 0.81, 17.72], [-1.41, 4.08, 7.13], [-1.41, 2.45, 8.14], [-14.12, 3.26, 9.24], [-1.41, 4.08, 11.34], [-14.12, 3.26, 13.42], [-1.41, 2.43, 14.49], [-1.41, 4.07, 15.53], [-0.07, 3.25, 17.76], [-9.19, 2.0, 31.25], [-8.36, 4.45, 31.25], [-7.57, 1.18, 30.96], [-5.27, 3.63, 30.95], [-6.04, 0.31, 30.41], [-6.8, 2.75, 30.41], [-9.18, 3.41, 29.21], [-8.36, 0.96, 29.21], [-6.83, 4.01, 28.15], [-6.01, 1.56, 28.15], [-5.25, 3.16, 27.56], [-7.58, 0.71, 27.56], [-8.37, 2.31, 26.98], [-9.17, 4.75, 26.98], [-6.8, 0.48, 25.91], [-6.04, 2.93, 25.9], [-9.17, 1.12, 24.81], [-8.37, 3.56, 24.81], [-7.6, 0.26, 24.23], [-5.24, 2.71, 24.23], [-6.02, 4.3, 23.68], [-6.82, 1.86, 23.68], [-9.11, 2.51, 22.55], [-8.41, 0.07, 22.54], [-6.78, 3.14, 21.53], [-6.06, 0.7, 21.52], [-5.21, 2.29, 20.9], [-7.62, 4.73, 20.9], [-8.45, 1.33, 19.99], [-9.14, 3.78, 20.2], [-6.84, 4.26, 19.31], [-5.94, 1.81, 19.29], [-13.89, 2.0, 31.25], [-13.07, 4.45, 31.25], [-12.28, 1.18, 30.96], [-9.97, 3.63, 30.95], [-10.75, 0.31, 30.41], [-11.5, 2.75, 30.41], [-13.89, 3.41, 29.21], [-13.07, 0.96, 29.21], [-11.53, 4.01, 28.15], [-10.71, 1.56, 28.15], [-9.96, 3.16, 27.56], [-12.29, 0.71, 27.56], [-13.08, 2.31, 26.98], [-13.87, 4.75, 26.98], [-11.5, 0.48, 25.91], [-10.75, 2.93, 25.9], [-13.88, 1.12, 24.81], [-13.08, 3.56, 24.81], [-12.3, 0.26, 24.24], [-9.94, 2.71, 24.23], [-10.71, 4.31, 23.7], [-11.53, 1.86, 23.7], [-13.81, 2.51, 22.59], [-13.14, 0.06, 22.59], [-11.49, 3.14, 21.55], [-10.72, 0.7, 21.57], [-9.91, 2.24, 20.91], [-12.32, 4.71, 20.97], [-13.16, 1.33, 20.22], [-13.81, 3.77, 20.25], [-11.38, 4.49, 19.42], [-10.88, 1.98, 19.36], [-4.48, 2.0, 31.25], [-3.65, 4.45, 31.25], [-2.86, 1.18, 30.96], [-0.56, 3.63, 30.95], [-1.34, 0.31, 30.41], [-2.09, 2.75, 30.41], [-4.47, 3.41, 29.21], [-3.65, 0.96, 29.21], [-2.12, 4.01, 28.15], [-1.3, 1.56, 28.15], [-0.54, 3.16, 27.56], [-2.88, 0.71, 27.56], [-3.67, 2.31, 26.98], [-4.46, 4.75, 26.98], [-2.09, 0.48, 25.91], [-1.33, 2.93, 25.9], [-4.46, 1.12, 24.81], [-3.67, 3.56, 24.81], [-2.9, 0.26, 24.24], [-0.53, 2.71, 24.24], [-1.31, 4.31, 23.7], [-2.12, 1.86, 23.7], [-4.42, 2.52, 22.55], [-3.72, 0.06, 22.56], [-2.11, 3.14, 21.58], [-1.34, 0.69, 21.56], [-0.51, 2.26, 20.97], [-2.91, 4.68, 20.93], [-3.69, 1.33, 20.26], [-4.36, 3.77, 20.0], [-1.94, 4.45, 19.37], [-1.47, 2.06, 19.42]], "largest_force_eV_per_A": 0.013}, "run_times": ["structure search with the learned potential PET-MAD and D3 (176 atoms): 350 s on 16 vCPUs (AMD EPYC).", "r²SCAN+rVV10 relaxation of a slab in our DFT code, 7 runs (80 to 176 atoms): 33 to 1,420 s each on 16 vCPUs (AMD EPYC, Intel Xeon).", "r²SCAN+rVV10 single point of a slab in our DFT code, 7 runs (80 to 176 atoms): 18 to 863 s each on 16 vCPUs (AMD EPYC)."]}